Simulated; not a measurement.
{"formula": "HfGeTe", "space_group": "P4/nmm", "property": "plasma frequency and Fermi velocity", "method": {"name": "r²SCAN+rVV10", "program": "The DFT code and BoltzTraP2 26.3.1", "known_error": "In our tests on 28 metals, its plasma frequencies missed the measured ones by 13% in the median and were mostly too high, most of all in the magnets Fe and FeSn, at 1.7 and 2.6 times the measured."}, "notes": ["BoltzTraP2 interpolated the bands from 2394 irreducible k-points. The sums over the Fermi surface are at 300 K, without spin–orbit coupling. The plasma frequency is Drude's, unscreened. All electrons are taken to have one mean free path λ, which isn't calculated. Correlations that make electrons heavier are left out."], "values": {"plasma_frequency_eV": 3.62, "rms_fermi_velocity_1e5_m_per_s": 7.87, "resistivity_times_mean_free_path_1e-16_ohm_m2": 31.6, "lowest_plasma_frequency_eV": 1.26, "highest_plasma_frequency_eV": 4.34, "resistivity_times_mean_free_path_along_best_axis_1e-16_ohm_m2": 22.6, "resistivity_times_mean_free_path_along_worst_axis_1e-16_ohm_m2": 155}, "structure": {"origin_choice": 2, "cell": {"a": 3.721, "c": 9.908}, "sites": [["Hf", "2c", 0.25, 0.25, 0.214], ["Ge", "2a", 0.75, 0.25, 0], ["Te", "2c", 0.25, 0.25, 0.6526]], "relaxed_in": "r²SCAN+rVV10", "starting_structure": "a calculated one from the Materials Project"}, "ground_state": {"method": "r²SCAN+rVV10", "program": "dft", "energy_above_hull_meV_per_atom": 0, "magnetic_order": "none"}, "notes_on_the_results": {"notes": ["The plasma frequency is 4.34 eV in the ab plane and 1.26 along c, with a root mean square of 3.62. On their own k-mesh, these sums have 0.18 states per eV and atom at the Fermi level.", "The resistivity times λ is 22.6 × 10⁻¹⁶ Ω m² in the ab plane and 155 along c, with a harmonic mean of 31.6."]}, "run_times": {"this_property": ["r²SCAN+rVV10 single point with band energies (6 atoms, 324 k-points, bands at 72 k-points): 15 s on 4 vCPUs (AMD EPYC).", "r²SCAN+rVV10 single point with band energies, 8 runs (6 atoms, 324 k-points): from 7 s (bands at 164 k-points) to 32 s (bands at 2,394 k-points) on 16 vCPUs, summing to 1.8 min.", "BoltzTraP2, band interpolation and Boltzmann transport, 5 runs (6 atoms, 4 bands): from 5 s (72 irreducible k-points) to 57 s (2,394 irreducible k-points) on 4 vCPUs (AMD EPYC), summing to 86 s.", "Together these used 35 vCPU-minutes."]}}